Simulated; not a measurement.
{"formula": "BaFe2Se3", "space_group": "Pm", "property": "magnetic ground state among collinear orders", "method": {"name": "r²SCAN+rVV10", "program": "dft", "known_error": "On insulators without a U in our tests, it told rightly whether a magnet has a net moment or is an antiferromagnet in 124 of 135, missed measured ordered moments by 0.4 μB on average, and gave an order to 9 of 22 that really have none."}, "notes": ["The moments are spins alone, and a site's is that within a sphere whose radius is about 0.4 of its atom's shortest bond.", "A label such as Fe1 counts that element's sites, in the structure's order.", "The crystal's structure is within 0.1 Å of space group Amm2.", "r²SCAN's large moments can open a gap in a chalcogenide or pnictide of Fe, Co or Ni that is really a metal, as FeSe is, though a real gap may also be over twice as wide."], "caution": "Some of these results are doubtful; see the notes after them.", "values": {"magnetic_order": "antiferromagnetic", "kind_of_order_is_decided_in_this_method": true, "net_moment_μB_per_formula_unit": 0.0, "site_moments_μB": {"Fe1": [3.17, -3.17], "Fe2": [3.17, -3.17], "Se3": [0.15, -0.15], "Se2": [0.13, -0.13], "Se1": [0.13, -0.13]}, "list_of_orders": [{"order": "the ground state's order (spins opposed in none of the Fe–Fe pairs at 2.49 Å, half at 2.70 Å and half at 6.28 Å)", "energy_meV_per_magnetic_atom": -119}, {"order": "spins opposed in none of the Fe–Fe pairs at 2.49 Å, half at 2.70 Å and all at 6.28 Å", "energy_meV_per_magnetic_atom": -116}, {"order": "spins opposed in none of the Fe–Fe pairs at 2.49 Å, half at 2.70 Å and none at 6.28 Å", "energy_meV_per_magnetic_atom": -110}, {"order": "spins opposed in none of the Fe–Fe pairs at 2.49 Å, none at 2.70 Å and half at 6.28 Å", "energy_meV_per_magnetic_atom": -14.8}, {"order": "parallel spins", "energy_meV_per_magnetic_atom": 0}, {"order": "spins opposed in all of the Fe–Fe pairs at 2.49 Å, none at 2.70 Å and all at 6.28 Å", "energy_meV_per_magnetic_atom": 3.8}]}, "structure": {"cell": {"a": 7.552, "b": 5.398, "c": 7.56, "beta": 105.92}, "sites": [["Ba", "1a", 0, 0, 0], ["Ba", "1b", 0.3779, 0.5, 0.621], ["Fe", "2c", 0.5432, 0.2358, 0.1672], ["Fe", "2c", 0.8292, 0.2355, 0.4559], ["Se", "1a", 0.1032, 0, 0.4816], ["Se", "1a", 0.5225, 0, 0.8946], ["Se", "1a", 0.5454, 0, 0.449], ["Se", "1b", 0.279, 0.5, 0.1381], ["Se", "1b", 0.8097, 0.5, 0.1903], ["Se", "1b", 0.8562, 0.5, 0.7192]], "relaxed_in": "r²SCAN+rVV10", "starting_structure": "a calculated one from the Materials Project"}, "ground_state": {"method": "r²SCAN+rVV10", "program": "dft", "energy_above_hull_meV_per_atom": 0}, "notes_on_the_results": {"notes": ["By their coarse meshes of k-points, the list's energies can be several meV off.", "The crystal's relaxation began in space group Cmcm with 12 atoms in the primitive cell, and didn't keep that symmetry.", "Spins are parallel out to 2.62 Å, and opposed in all of the Fe1–Fe1 pairs at 2.85 Å and in all of the Fe2–Fe2 pairs at 2.86 Å.", "This is the lowest state found from 20 collinear starts. The list's distances and energies, per Fe, are from rougher runs with fewer k-points, on the structure relaxed from parallel spins. With the two compared states relaxed and with the full k-points, this state lies 177 meV per Fe below parallel spins. The list leaves out further states, from −12.7 up. In the list, the states at −14.8 and 0 are metals."]}}